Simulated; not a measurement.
{"formula": "LiAlSi2O6·H2O", "space_group": "P1", "property": "Pockels effect", "method": {"name": "r²SCAN perturbation theory for χ⁽²⁾, the Raman tensors, the Born charges and the vibrations at Γ, in a clamped cell at 0 K and at low optical frequency", "program": "The DFT code, with our own scripts for combining those by Veithen, Gonze and Ghosez's formula", "known_error": "In our tests on ten bulk crystals with gaps over 1.5 eV in r²SCAN, a main entry was typically 16% from the measured one and 0.6 to 1.3 times it, but three or four times off against films of AlN and GaN, and other entries were rougher."}, "notes": ["r is in Voigt's notation, with x along a, y along b and z normal to both. Symmetry gives the entries that aren't listed, and all change sign in the inverted crystal.", "Each largest value is over all polarisations of the light and directions of the field. The field's sense, which isn't given, is the one that makes r positive, and its parts' signs follow that.", "A field E changes the refractive index n by −n³rE/2.", "The groups that contain hydrogen are held in one orientation here. In a real crystal such groups often turn or are disordered, which can average their share of the effect away.", "The electrons' and the ions' parts are given for the six largest entries only.", "The remaining notes are on the crystal's structure and ground state.", "The gap in r²SCAN is typically 20 to 30% too narrow, by our tests."], "caution": "The crystal's structure or ground state is in some doubt; see the notes after the results.", "values": {"largest_r_pm_per_V": 0.76, "largest_n3r_pm_per_V": 2.69, "largest_n3r_over_the_permittivity_along_the_field_pm_per_V": 0.54, "of_the_largest_r": {"light_polarised": "at θ = 85° from z and φ = −11° from x", "field": "at θ = 76° from z and φ = 180° from x", "electrons_part_pm_per_V": 0.3, "ions_part_pm_per_V": 0.46, "clamped_permittivity_along_the_field": 5.0}, "r_pm_per_V": {"r11": 0.73, "r53": -0.47, "r31": -0.39, "r63": 0.32, "r23": 0.25, "r41": 0.23, "r52": 0.21, "r33": -0.16, "r42": 0.14, "r61": -0.12, "r62": -0.12, "r21": -0.09, "r12": -0.07, "r32": -0.06, "r43": -0.05, "r51": 0.03, "r22": 0.02, "r13": 0.0}, "electrons_parts_pm_per_V": {"r11": 0.3, "r53": -0.09, "r31": -0.09, "r63": -0.01, "r23": 0.08, "r41": -0.01}, "ions_parts_pm_per_V": {"r11": 0.43, "r53": -0.38, "r31": -0.29, "r63": 0.33, "r23": 0.17, "r41": 0.24}, "refractive_indices_for_light_polarised": {"at θ = 54° from z and φ = 92° from x": 1.51, "at θ = 36° from z and φ = −85° from x": 1.52, "at θ = 89° from z and φ = −177° from x": 1.526}}, "structure": {"cell": {"a": 4.932, "b": 7.627, "c": 8.593, "alpha": 114.5, "beta": 90.02, "gamma": 90.13}, "sites": [["Li", "1a", 0, 0, 0], ["Li", "1a", 0.4977, 0.7185, 0.386], ["Al", "1a", 0.0086, 0.9348, 0.3195], ["Al", "1a", 0.496, 0.9648, 0.7994], ["H", "1a", 0.2962, 0.3791, 0.217], ["H", "1a", 0.4366, 0.3867, 0.379], ["H", "1a", 0.7936, 0.3356, 0.1704], ["H", "1a", 0.9391, 0.33, 0.0103], ["Si", "1a", 0.4286, 0.3851, 0.8073], ["Si", "1a", 0.5089, 0.8082, 0.0793], ["Si", "1a", 0.9305, 0.3687, 0.5957], ["Si", "1a", 0.9962, 0.7742, 0.5921], ["O", "1a", 0.0319, 0.1793, 0.4408], ["O", "1a", 0.1127, 0.4141, 0.7668], ["O", "1a", 0.3173, 0.8252, 0.6113], ["O", "1a", 0.3307, 0.8384, 0.2468], ["O", "1a", 0.3727, 0.9137, 0.9687], ["O", "1a", 0.457, 0.43, 0.2885], ["O", "1a", 0.4536, 0.2076, 0.858], ["O", "1a", 0.5337, 0.5772, 0.9658], ["O", "1a", 0.612, 0.3544, 0.64], ["O", "1a", 0.8112, 0.8936, 0.1378], ["O", "1a", 0.8403, 0.9011, 0.7698], ["O", "1a", 0.869, 0.8131, 0.4351], ["O", "1a", 0.9568, 0.2873, 0.1012], ["O", "1a", 0.9549, 0.5461, 0.54]], "relaxed_in": "r²SCAN", "starting_structure": "a measured one from the Crystallography Open Database"}, "ground_state": {"method": "r²SCAN", "program": "dft", "energy_above_hull_meV_per_atom": 2, "magnetic_order": "none"}, "notes_on_the_results": {"notes": ["The electrons' response keeps r²SCAN's own gap, which is about 5.7 eV on its k-mesh, though a mesh can miss the band edges. The cell is clamped, as above its acoustic resonances, so the part that a piezoelectric strain adds is left out.", "The product n³r is largest for about the same light and field as r.", "The ratio of n³r to the clamped permittivity along the field is largest for about the same light and field as r.", "The remaining notes are on the crystal's structure and ground state.", "Learned potentials relaxed some other structures of this formula and put them higher, and DFT didn't calculate them, so one may still be lower."]}, "run_times": {"this_property": ["r²SCAN DFPT Raman tensors and χ⁽²⁾ with their ground state (26 atoms, 16 k-points, 45-point k-mesh for the density and further k-points of its own for the field's response): 2.5 min on 16 vCPUs (Intel Xeon).", "r²SCAN DFPT Γ-point phonons, permittivity and Born charges with their ground state (26 atoms, 36 k-points, further k-points of its own for the field's response): 85 s on 16 vCPUs (AMD EPYC).", "Together these used 62 vCPU-minutes."]}}